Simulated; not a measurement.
{"material": "amorphous SiO₂/largely crystalline HfO₂ with an oxide layer of 75% Be and 25% Y", "family": "dipole layers between amorphous silica and largely crystalline hafnia", "design": {"dopant": "Be", "codopant": "Y", "share": 25}, "added_cations_1e14_per_cm2": {"Be": 5.44, "Y": 1.81}, "method": "Learned potentials made this structure. NEP89 quenched the two films, and PET-MAD relaxed them, and then, with every mass set to 25 u, melted the middle of the stack at 5000 K, held it at 3200 K for 4.5 ps, cooled it to 1400 K in 9 ps and then to 100 K, and relaxed it. r²SCAN at 500 eV (PAW, Γ point, dipole correction) then relaxed it for up to 12 steps, towards 0.12 eV/Å. Atoms tagged 0 stayed where the potentials put them, and those tagged 2 moved as one body. The undoped stacks' and crystalline oxides' values were calculated beforehand in the DFT code, with the same PAW files. A threshold shift is the vacuum step of a blank, which is the same stack with a layer of HfO₂, less this stack's.", "check_against_measurements": "This method missed its check: for six elements, differences between mean shifts were 0.32 V off, where 0.25 was allowed and predicting no change gives 0.44. That supports a large change's direction, and not its size. The other quantities are unchecked. No measured shift was compared for Be. Measured with Y alone, in other stacks: −0.14 V for 0.1 nm of its oxide, and −0.22 V for 0.7 nm (Zheng et al., IEEE Transactions on Electron Devices, 2022).", "limits": "There is no silicon channel, gate metal or fixed charge, and the layer was put at the interface by hand. The potentials have no explicit long-range electrostatics. PET-MAD's energies favour large dipoles more than r²SCAN's do, so it probably exaggerates differences between layers. The slab's free faces can set its gap. The melt's height is fixed by an assumed volume for each oxide, which the added thickness mostly repeats.", "note": "This is one small glass. Its step scatters from glass to glass by 0.6 to 1.2 V, depending on the layer, so only the mean of many is a prediction. A state's shares are as the DFT code divides it among the atoms, and another division would give other shares.", "zero_of_the_shifts": "The blank only adds HfO₂ to HfO₂, which should shift nothing, yet its vacuum step lies 0.26 ± 0.05 V from that of the stack with no layer, for an unknown cause. So the zero of these shifts is unsure by about that much, and those from the blank were mostly more negative than the measured ones. This layer's mean shift is negative from the blank and positive from the stack with no layer, so the calculation doesn't show which way it moves a threshold.", "threshold_shift_of_all_cells_V": {"mean": -0.084, "standard_error": 0.073, "cells": 128, "mean_from_the_stack_with_no_layer": 0.18}, "r2SCAN": {"vacuum_step_hafnia_less_silica_eV": -2.015, "slab_gap_eV": 3.982, "highest_filled_state_shares": {"O": 0.94, "Si": 0.01, "Hf": 0.01, "Be": 0.01, "Y": 0.03}, "lowest_empty_state_shares": {"O": 0.39, "Si": 0.0, "Hf": 0.61, "Be": 0.0, "Y": 0.0}, "threshold_shift_V": 0.312, "largest_force_left_eV_per_angstrom": 0.089, "dopants": {"Be": {"effective_coordination_number": 3.36, "oxygen_bond_angstrom": 1.595, "share_of_its_oxygens_on_Si": 0.39, "share_of_its_oxygens_on_Hf": 0.67}, "Y": {"effective_coordination_number": 4.06, "oxygen_bond_angstrom": 2.194, "share_of_its_oxygens_on_Si": 0.75, "share_of_its_oxygens_on_Hf": 0.5}}, "Si_O_Si_bridges": 41, "oxygens_on_one_Si": 14, "O_O_bonds": 0}, "structure_from_the_learned_potentials": {"cell_angstrom": [10.5, 10.5, 28.0], "elements": "O O O O O Si Si Si Si O Si Si O O O O O O O O Si Si O O Si Si O O O O Si O O Si Si O O Si O O Si Si Si Si O Si O O O O O O Si Si O O O Si O O O O O Si O O O O O Si O O Hf O Hf Hf Hf Hf O O O O O O O O O O O Hf O O O O O O O O O O O O O O Hf Hf Hf O O O O O Hf Hf Hf O O O O O Hf Hf Hf Hf Hf Hf O Hf O Hf Hf O O O O O Hf Hf O O Hf O O O O Be Be O Be O Be Be O O Be O Y Y O O O", "tags": "01101001111001001110010101100011110000111111101110000111000000000011100122111121112121122122212112121221121221212121121212212222112211112122211211111111111111111", "positions_angstrom": [[1.5, 6.109, 8.68], [5.34, 7.034, 16.177], [0.399, 9.635, 11.834], [9.453, 1.032, 5.353], [1.585, 9.624, 14.896], [4.208, 8.184, 6.358], [9.647, 2.476, 6.148], [9.863, 8.476, 11.601], [2.706, 8.482, 15.277], [2.648, 8.278, 12.316], [8.041, 4.652, 9.554], [3.072, 6.487, 8.547], [7.533, 4.379, 8.05], [7.679, 8.007, 14.508], [8.498, 3.562, 5.735], [2.8, 2.696, 7.672], [2.237, 1.48, 9.944], [2.234, 3.37, 11.881], [4.197, 9.463, 10.879], [9.347, 2.106, 7.711], [7.524, 4.675, 6.463], [8.461, 6.914, 13.63], [7.769, 8.031, 7.792], [6.48, 3.147, 14.897], [6.704, 9.218, 7.822], [10.482, 6.628, 9.01], [6.778, 5.457, 10.238], [3.265, 4.152, 5.588], [8.193, 6.123, 6.079], [9.105, 8.671, 5.552], [1.727, 1.932, 11.419], [8.356, 3.283, 10.371], [8.944, 0.554, 9.866], [9.205, 2.689, 11.639], [9.963, 10.041, 5.865], [0.976, 9.902, 5.345], [5.645, 8.907, 6.637], [2.952, 1.328, 8.537], [6.387, 0.478, 10.773], [2.274, 0.712, 12.438], [6.266, 5.878, 11.726], [3.827, 7.904, 11.297], [7.959, 0.208, 11.122], [5.378, 3.769, 13.863], [9.805, 7.467, 12.899], [2.338, 2.895, 6.116], [8.349, 9.195, 11.525], [3.476, 6.902, 10.06], [5.901, 4.494, 12.513], [3.351, 7.867, 7.711], [0.69, 3.065, 5.984], [9.98, 10.101, 7.487], [4.397, 5.188, 6.226], [5.188, 10.278, 9.914], [5.9, 9.038, 9.178], [4.5, 4.891, 14.676], [5.934, 4.643, 6.023], [2.359, 10.478, 5.96], [3.961, 5.355, 7.794], [3.424, 9.337, 5.538], [2.252, 0.192, 7.592], [2.692, 1.472, 5.366], [4.458, 0.77, 8.801], [8.807, 7.499, 6.685], [10.143, 7.243, 7.548], [4.354, 6.725, 5.611], [10.286, 7.684, 10.222], [9.464, 5.425, 9.402], [0.119, 2.035, 11.267], [9.003, 0.622, 8.268], [7.481, 0.161, 7.839], [9.508, 0.468, 15.311], [4.152, 4.994, 22.226], [5.302, 3.243, 22.651], [8.349, 8.504, 18.445], [5.963, 3.218, 17.045], [0.248, 10.162, 16.501], [0.472, 6.73, 17.403], [0.052, 3.252, 22.655], [4.391, 10.085, 18.265], [2.996, 6.966, 14.803], [1.296, 1.378, 17.036], [2.86, 3.25, 22.602], [9.558, 3.174, 18.421], [5.622, 4.994, 20.837], [2.202, 3.255, 18.955], [6.798, 9.062, 17.157], [5.621, 8.496, 20.834], [0.048, 10.252, 22.65], [6.137, 8.813, 15.328], [8.107, 10.25, 22.6], [8.148, 8.5, 20.643], [5.623, 1.497, 20.832], [9.466, 10.356, 18.224], [2.857, 10.247, 22.597], [9.252, 3.265, 15.368], [4.287, 2.076, 17.164], [2.901, 1.502, 20.642], [2.096, 8.252, 16.86], [2.899, 8.501, 20.638], [4.08, 9.378, 15.147], [5.299, 10.246, 22.647], [5.297, 6.744, 22.65], [4.271, 6.94, 18.619], [7.922, 1.535, 14.806], [1.487, 10.252, 21.124], [2.84, 1.414, 18.394], [8.15, 4.998, 20.645], [0.048, 6.749, 22.651], [0.615, 4.767, 14.601], [8.105, 6.753, 22.6], [9.788, 5.21, 16.897], [6.741, 3.246, 21.125], [8.425, 1.563, 18.569], [1.49, 3.253, 21.126], [6.534, 0.169, 14.624], [6.957, 6.723, 18.764], [8.152, 1.502, 20.644], [7.013, 10.335, 19.103], [8.109, 3.25, 22.602], [3.115, 5.119, 18.549], [4.15, 8.495, 22.223], [9.4, 8.499, 22.228], [8.433, 4.97, 18.522], [6.736, 6.746, 21.126], [9.403, 4.999, 22.229], [2.856, 6.751, 22.593], [4.155, 1.496, 22.226], [9.52, 6.782, 18.842], [0.649, 3.501, 16.224], [6.738, 10.248, 21.125], [0.371, 8.501, 20.838], [4.888, 4.802, 17.711], [6.926, 3.205, 18.951], [1.825, 10.171, 18.996], [9.827, 8.307, 16.84], [9.404, 1.501, 22.229], [3.15, 8.568, 18.616], [0.373, 1.505, 20.839], [2.901, 4.996, 20.64], [1.486, 6.75, 21.122], [2.047, 2.746, 14.998], [8.302, 1.374, 12.282], [0.371, 5.0, 20.836], [8.693, 5.598, 14.527], [4.333, 6.296, 15.289], [5.914, 9.961, 18.119], [4.352, 2.602, 13.522], [1.832, 9.638, 12.209], [1.736, 6.775, 19.015], [5.546, 6.436, 17.749], [9.69, 4.384, 14.06], [7.534, 6.532, 12.373], [9.284, 3.758, 12.762], [8.577, 4.757, 15.843], [1.841, 5.107, 17.003], [2.467, 4.466, 13.642], [3.218, 1.034, 14.398], [7.392, 1.662, 16.834], [7.375, 4.736, 16.838], [5.066, 6.992, 11.937]]}, "structure_after_r2SCAN": {"cell_angstrom": [10.5, 10.5, 28.0], "elements": "O O O O O Si Si Si Si O Si Si O O O O O O O O Si Si O O Si Si O O O O Si O O Si Si O O Si O O Si Si Si Si O Si O O O O O O Si Si O O O Si O O O O O Si O O O O O Si O O Hf O Hf Hf Hf Hf O O O O O O O O O O O Hf O O O O O O O O O O O O O O Hf Hf Hf O O O O O Hf Hf Hf O O O O O Hf Hf Hf Hf Hf Hf O Hf O Hf Hf O O O O O Hf Hf O O Hf O O O O Be Be O Be O Be Be O O Be O Y Y O O O", "tags": "01101001111001001110010101100011110000111111101110000111000000000011100122111121112121122122212112121221121221212121121212212222112211112122211211111111111111111", "positions_angstrom": [[1.5, 6.109, 8.68], [5.618, 7.344, 16.152], [0.5, 9.777, 11.738], [9.453, 1.032, 5.353], [1.856, 9.84, 14.773], [4.208, 8.184, 6.358], [9.647, 2.476, 6.148], [9.992, 8.591, 11.517], [3.02, 8.765, 15.205], [2.688, 8.346, 12.318], [8.042, 4.726, 9.545], [3.072, 6.487, 8.547], [7.533, 4.379, 8.05], [7.792, 8.167, 14.329], [8.498, 3.562, 5.735], [2.8, 2.696, 7.672], [2.238, 1.534, 9.943], [2.366, 3.462, 11.881], [4.178, 9.521, 10.844], [9.347, 2.106, 7.711], [7.524, 4.675, 6.463], [8.591, 7.06, 13.486], [7.769, 8.031, 7.792], [6.728, 3.438, 14.896], [6.704, 9.218, 7.822], [10.505, 6.661, 9.002], [6.774, 5.567, 10.153], [3.265, 4.152, 5.588], [8.193, 6.123, 6.079], [9.105, 8.671, 5.552], [1.799, 2.044, 11.42], [8.374, 3.443, 10.509], [8.979, 0.642, 9.858], [9.201, 2.676, 11.678], [9.963, 10.041, 5.865], [0.976, 9.902, 5.345], [5.645, 8.907, 6.637], [2.952, 1.328, 8.537], [6.412, 0.477, 10.754], [2.347, 0.85, 12.452], [6.363, 6.041, 11.649], [3.844, 7.966, 11.271], [7.986, 0.209, 11.073], [5.589, 4.015, 13.88], [9.965, 7.603, 12.826], [2.338, 2.895, 6.116], [8.44, 9.212, 11.428], [3.475, 6.92, 10.069], [6.066, 4.689, 12.497], [3.351, 7.867, 7.711], [0.69, 3.065, 5.984], [9.98, 10.101, 7.487], [4.397, 5.188, 6.226], [5.202, 10.297, 9.896], [5.911, 9.04, 9.184], [4.725, 5.148, 14.675], [5.934, 4.643, 6.023], [2.359, 10.478, 5.96], [3.961, 5.355, 7.794], [3.424, 9.337, 5.538], [2.252, 0.192, 7.592], [2.692, 1.472, 5.366], [4.458, 0.77, 8.801], [8.807, 7.499, 6.685], [10.143, 7.243, 7.548], [4.354, 6.725, 5.611], [10.396, 7.763, 10.171], [9.461, 5.494, 9.419], [0.183, 2.233, 11.312], [9.003, 0.622, 8.268], [7.481, 0.161, 7.839], [9.892, 0.886, 15.211], [4.647, 5.333, 22.166], [5.797, 3.582, 22.591], [8.768, 8.872, 18.368], [6.356, 3.52, 17.013], [0.579, 10.485, 16.376], [0.856, 7.096, 17.352], [0.547, 3.592, 22.595], [4.857, 10.376, 18.144], [3.278, 7.237, 14.789], [1.724, 1.606, 16.951], [3.355, 3.59, 22.542], [10.043, 3.51, 18.211], [6.118, 5.334, 20.777], [2.592, 3.582, 18.904], [7.223, 9.351, 17.071], [6.117, 8.835, 20.774], [0.544, 10.591, 22.59], [6.434, 9.145, 15.273], [8.602, 10.59, 22.54], [8.644, 8.839, 20.583], [6.118, 1.837, 20.772], [9.892, 10.708, 18.136], [3.353, 10.587, 22.537], [9.492, 3.604, 15.487], [4.688, 2.409, 17.169], [3.397, 1.842, 20.582], [2.465, 8.618, 16.812], [3.395, 8.841, 20.578], [4.373, 9.687, 15.045], [5.794, 10.586, 22.587], [5.792, 7.084, 22.59], [4.674, 7.247, 18.609], [8.281, 1.922, 14.666], [1.983, 10.592, 21.064], [3.23, 1.746, 18.335], [8.646, 5.338, 20.585], [0.543, 7.088, 22.591], [0.784, 4.928, 14.417], [8.601, 7.092, 22.54], [10.096, 5.658, 16.767], [7.236, 3.586, 21.065], [8.865, 1.934, 18.476], [1.986, 3.592, 21.066], [6.931, 0.47, 14.635], [7.379, 7.038, 18.72], [8.647, 1.841, 20.584], [7.467, 10.652, 19.033], [8.604, 3.589, 22.542], [3.478, 5.446, 18.477], [4.645, 8.835, 22.163], [9.896, 8.839, 22.168], [8.813, 5.363, 18.444], [7.232, 7.086, 21.066], [9.899, 5.338, 22.169], [3.351, 7.091, 22.533], [4.65, 1.836, 22.166], [9.95, 7.145, 18.801], [0.915, 3.846, 16.21], [7.234, 10.587, 21.065], [0.867, 8.841, 20.778], [5.254, 5.109, 17.692], [7.416, 3.56, 18.909], [2.299, 10.492, 18.975], [10.176, 8.643, 16.752], [9.899, 1.841, 22.169], [3.599, 8.9, 18.54], [0.869, 1.844, 20.779], [3.396, 5.336, 20.58], [1.981, 7.09, 21.062], [2.332, 3.079, 15.008], [8.348, 1.336, 12.22], [0.867, 5.34, 20.776], [8.844, 5.741, 14.374], [4.619, 6.571, 15.269], [6.383, 10.301, 18.016], [4.582, 2.835, 13.524], [1.905, 9.75, 12.249], [2.157, 7.113, 18.95], [5.902, 6.735, 17.694], [9.824, 4.466, 14.063], [7.712, 6.659, 12.209], [9.151, 3.409, 13.107], [8.86, 5.12, 15.81], [2.146, 5.428, 16.942], [2.688, 4.697, 13.549], [3.376, 1.317, 14.353], [7.762, 1.983, 16.801], [7.686, 5.119, 16.814], [5.155, 7.131, 11.876]]}, "run_times": ["melt and quench of 2 cells with the learned potential PET-MAD, 64 runs (161 atoms): 2,073 to 7,025 s each on 4 vCPUs (AMD EPYC, Intel Xeon).", "r²SCAN relaxation, 128 runs (161 atoms): 112 to 794 s each on 16 vCPUs (AMD EPYC, Intel Xeon).", "HSE06 single point, 4 runs (161 atoms): 350 to 705 s each on 16 vCPUs (AMD EPYC, Intel Xeon)."]}